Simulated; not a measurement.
{"formula": "Na2Ag2CaCl6", "space_group": "C2/m", "property": "electric field gradients and quadrupole couplings", "method": {"name": "r²SCAN+rVV10", "program": "dft", "known_error": "In our tests on 74 crystals, 83 quadrupole couplings of various elements lay typically 10% from the measured ones, and within 25% four times in five, though small ones can be far off."}, "notes": ["The gradients are for atoms at rest. Vzz is the tensor's principal value of largest size. A coupling is the size of eQVzz/h, for the isotope's tabulated quadrupole moment Q (Stone, IAEA, INDC(NDS)-0833, 2021). A site's number counts its element's sites in the structure's order.", "The remaining notes are on the crystal's structure and ground state.", "r²SCAN+rVV10 puts Cu's and Ag's filled d levels too high, so such a compound's gap is typically 1 to 2 eV too narrow, and can close."], "caution": "The crystal's structure or ground state is in some doubt; see the notes after the results.", "structure": {"cell": {"a": 6.922, "b": 11.901, "c": 6.59, "beta": 110.21}, "sites": [["Na", "4g", 0, 0.3365, 0], ["Ag", "4h", 0, 0.1699, 0.5], ["Ca", "2a", 0, 0, 0], ["Cl", "4i", 0.242, 0, 0.7533], ["Cl", "8j", 0.2402, 0.1676, 0.246]], "relaxed_in": "r²SCAN+rVV10", "starting_structure": "a calculated one from the Alexandria database"}, "values": {"sites": {"Na": {"Vzz_1e21_V_per_m2": 0.27, "asymmetry": 0.32, "isotope": "23Na", "quadrupole_coupling_size_MHz": 0.674, "highest_NQR_line_MHz": 0.343}, "Ag": {"Vzz_1e21_V_per_m2": -1.47, "asymmetry": 0.62}, "Ca": {"Vzz_1e21_V_per_m2": -0.85, "asymmetry": 0.79, "isotope": "43Ca", "quadrupole_coupling_size_MHz": 0.842, "highest_NQR_line_MHz": 0.168}, "Cl1": {"Vzz_1e21_V_per_m2": -2.78, "asymmetry": 0.36, "Vzz_axis": "towards a neighbouring Ca", "isotope": "35Cl", "quadrupole_coupling_size_MHz": 5.49, "highest_NQR_line_MHz": 2.8}, "Cl2": {"Vzz_1e21_V_per_m2": -5.09, "asymmetry": 0.26, "Vzz_axis": "towards a neighbouring Na", "isotope": "35Cl", "quadrupole_coupling_size_MHz": 10.1, "highest_NQR_line_MHz": 5.09}}}, "ground_state": {"method": "r²SCAN+rVV10", "program": "dft", "energy_above_hull_meV_per_atom": 29, "magnetic_order": "none"}, "notes_on_the_results": {"notes": ["By Löwdin's projections, Cl1's p orbital along the axis of Vzz holds 1.89 electrons, and the two across it 1.87 each on average; Cl2's p orbital along the axis of Vzz holds 1.93 electrons, and the two across it 1.86 each on average. These counts move charge from anions to cations, so they compare only between sites with like neighbours, and to about 0.03 electron. In our tests an imbalance of under 0.2 electron followed the gradient poorly.", "The remaining notes are on the crystal's structure and ground state.", "The crystal's relaxation moved far from the starting structure."]}, "run_times": {"this_property": ["r²SCAN+rVV10 single point with electric field gradients (11 atoms, 180 k-points): 12 s on 16 vCPUs (Intel Xeon).", "r²SCAN+rVV10 single point (11 atoms, 180 k-points): 16 s on 16 vCPUs (Intel Xeon).", "Together these used 7.5 vCPU-minutes."]}}